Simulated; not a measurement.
{"formula": "Bi2CmO4I", "space_group": "P4/mmm", "property": "electric field gradients and quadrupole couplings", "method": {"name": "r²SCAN", "program": "dft", "known_error": "In our tests on 74 crystals, none a known magnet or with a U, 83 quadrupole couplings lay typically 10% from the measured ones, but small ones can be far off, and in four salts with nearly degenerate d orbitals Fe's Mössbauer splittings were mostly 1.6 to 3 times too large."}, "notes": ["The gradients are for atoms at rest. Vzz is the tensor's principal value of largest size. A coupling is the size of eQVzz/h, for the isotope's tabulated quadrupole moment Q (Stone, IAEA, INDC(NDS)-0833, 2021, and for Bi arXiv:2503.19488). The gradients are calculated with harder PAW data than usual, which can change the gradients at elements other than Bi by about a tenth.", "Spin–orbit coupling is left out, which can move the gradients at and beside Bi, Cm and I. In our tests it moved some heavy elements' by next to nothing, and Bi's in Bi₂Se₃ by over half.", "The gradients are those of the magnetic state, whose order, uneven filling of the orbitals or slight distortion can give a site a gradient or an asymmetry that the structure's symmetry forbids. Where it makes a site's atoms differ, the largest is given. An NQR line leaves out the hyperfine field of that order, which would split it.", "The remaining notes are on the crystal's structure and ground state.", "Nearly all the compounds of Cm from which the hull is built are copies of like elements' compounds, so a missing competing phase is likelier than usual.", "The ground state's two gaps alone don't show whether spin–orbit coupling has inverted the bands.", "With spin–orbit coupling a gap in r²SCAN is usually too narrow, unless the bands are inverted, so it needn't be nearer the real one than the gap without.", "r²SCAN can choose the wrong magnetic order, or give one to a crystal that really has none."], "caution": "Some of these results are doubtful; see the notes after them.", "structure": {"cell": {"a": 3.965, "c": 9.748}, "sites": [["Bi", "2g", 0, 0, 0.2582], ["Cm", "1c", 0.5, 0.5, 0], ["O", "4i", 0, 0.5, 0.1487], ["I", "1d", 0.5, 0.5, 0.5]], "relaxed_in": "r²SCAN", "starting_structure": "a guess, made by putting other elements into another crystal's structure, with its cell estimated from like compounds, by learned potentials and a fit to DFT's volumes"}, "values": {"sites": {"Bi": {"Vzz_1e21_V_per_m2": -17.4, "asymmetry": 0.0, "Vzz_axis": "along c", "isotope": "209Bi", "quadrupole_coupling_size_MHz": 178, "highest_NQR_line_MHz": 29.6}, "Cm": {"Vzz_1e21_V_per_m2": null}, "O": {"Vzz_1e21_V_per_m2": 7.01, "asymmetry": 0.82, "isotope": "17O", "quadrupole_coupling_size_MHz": 4.34, "highest_NQR_line_MHz": 1.18}, "I": {"Vzz_1e21_V_per_m2": 10.4, "asymmetry": 0.0, "isotope": "127I", "quadrupole_coupling_size_MHz": 172, "highest_NQR_line_MHz": 51.7}}}, "ground_state": {"method": "r²SCAN", "program": "dft", "energy_above_hull_meV_per_atom": 0, "magnetic_order": "antiferromagnetic"}, "notes_on_the_results": {"notes": ["In 10²¹ V/m², Vzz comes out as −17.2 (asymmetry 0.00) at Cm. That isn't given as a value, since the f shell may be partly filled, and this calculation can't be relied on for which of its orbitals are filled.", "By Löwdin's projections, Bi's p orbital along the axis of Vzz holds 0.67 electrons, and the two across it 0.55 each on average. These counts move charge from anions to cations, so they compare only between sites with like neighbours, and to about 0.03 electron. In our tests an imbalance of under 0.2 electron followed the gradient poorly.", "Where the asymmetry is near 1, Vzz's sign and axis say little.", "The remaining notes are on the crystal's structure and ground state.", "At its size, the gap in r²SCAN is typically 20 to 40% too narrow, by our tests, and can be under half the real one."]}, "run_times": {"this_property": ["r²SCAN single point with electric field gradients (16 atoms, 128 k-points, spin-polarised, 800 eV cutoff): 2.4 min on 4 vCPUs (Intel Xeon).", "r²SCAN single point (16 atoms, 128 k-points, spin-polarised): 3.0 min on 4 vCPUs (Intel Xeon).", "Together these used 21 vCPU-minutes."]}}